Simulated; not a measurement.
{"formula": "Na2CdTiF8", "space_group": "Cmmm", "property": "spin–orbit splittings at the band edges", "method": {"name": "r²SCAN with spin–orbit coupling", "program": "dft", "known_error": "In our tests on 11 semiconductors with no atom heavier than tellurium, r²SCAN's split-off energies were typically 5% under the measured ones (in Carrier and Wei, arXiv:cond-mat/0403409), while its gaps are usually too narrow, and its spin splittings have had only one test against measurement (Sakano et al., arXiv:1205.3005)."}, "notes": ["The bands, and so the gap, were made self-consistent with spin–orbit coupling, with no atom moved.", "The crystal has an inversion, which with time reversal keeps every level twofold, so no band's spins are split.", "Coordinates of k are in the reciprocal axes of the conventional cell.", "The remaining notes are on the crystal's structure and ground state.", "The gap of a halide in r²SCAN is typically 25 to 35% too narrow, by our tests."], "values": {"r²SCAN_gap_without_the_coupling_eV": 3.96, "r²SCAN_gap_with_the_coupling_eV": 3.96, "valence_top_at": "zone-boundary point k = (0.5, 0.5, 0.5)", "conduction_bottom_at": "Γ", "valence_spin_splitting_meV": 0, "valence_spin_splitting_coefficient_α_eV_Å": 0, "conduction_spin_splitting_meV": 0, "conduction_spin_splitting_coefficient_α_eV_Å": 0}, "structure": {"cell": {"a": 6.906, "b": 7.12, "c": 6.835}, "sites": [["Na", "4k", 0, 0, 0.2515], ["Cd", "2b", 0.5, 0, 0], ["Ti", "2c", 0.5, 0, 0.5], ["F", "4g", 0.203, 0, 0], ["F", "4h", 0.2304, 0, 0.5], ["F", "8n", 0, 0.3191, 0.2987]], "relaxed_in": "r²SCAN", "starting_structure": "a calculated one from the Alexandria database"}, "ground_state": {"method": "r²SCAN", "program": "dft", "energy_above_hull_meV_per_atom": 62, "magnetic_order": "none"}, "notes_on_the_results": {"notes": ["Without the coupling, neither edge is a threefold level that lies clear of the other bands, so no split-off energy is given."]}, "run_times": {"this_property": ["r²SCAN+SOC single point with band energies (12 atoms, 72 k-points, with a search for the band edges over many further k-points): 12 s on 16 vCPUs (Intel Xeon)."]}}